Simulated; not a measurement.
{"formula": "BiCoSe2", "space_group": "R-3m", "property": "band gap", "method": {"name": "HSE06, without phonons or spin–orbit coupling, but for the values that name the coupling", "program": "dft", "known_error": "In our tests HSE06 closed several narrow gaps, of up to 0.3 eV, and an optical one of 0.75 eV. A zero can also be false where the real crystal has a lower symmetry."}, "notes": ["The calculation keeps the crystal's symmetry, so it could miss a gap that needs orbitals or charges to order, or atoms to pair.", "The remaining notes are on the crystal's structure and ground state.", "r²SCAN puts the magnetic metals Cr, Fe and Co too low in energy beside many of their compounds, so this crystal's energy above the hull may be too high."], "values": {"band_gap_eV": 0.0, "band_gap_with_spin_orbit_eV": 0.0}, "structure": {"cell": {"a": 3.537, "c": 24.978}, "sites": [["Bi", "3a", 0, 0, 0], ["Co", "3b", 0, 0, 0.5], ["Se", "6c", 0, 0, 0.1181]], "relaxed_in": "r²SCAN", "starting_structure": "a calculated one from the Alexandria database"}, "ground_state": {"method": "r²SCAN", "program": "dft", "energy_above_hull_meV_per_atom": 69, "band_gap_eV": 0.0, "band_gap_with_spin_orbit_eV": 0.0, "magnetic_order": "none"}, "notes_on_the_results": {"notes": ["When HSE06 is made self-consistent with spin–orbit coupling, there is still no gap.", "The remaining notes are on the crystal's structure and ground state.", "Spin–orbit coupling takes the ground state's density of states at the Fermi level from 0.16 to 0.26 per eV per atom."]}, "run_times": {"this_property": ["HSE06 single point with band energies (4 atoms, 200 k-points, bands at 2 k-points): 21 s on 16 vCPUs (AMD EPYC).", "HSE06 single point (4 atoms, 200 k-points): 11 s on 16 vCPUs (AMD EPYC).", "r²SCAN+SOC single point with band energies (4 atoms, 432 k-points, with a search for the band edges over many further k-points): 6 s on 16 vCPUs (AMD EPYC).", "HSE06+SOC single point with band energies (4 atoms, 200 k-points, bands at 1 k-point): 62 s on 16 vCPUs (AMD EPYC).", "Together these used 27 vCPU-minutes."]}}